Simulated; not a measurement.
{"film": "amorphous InGaZnO₄ of low density (5.24 g/cm³)", "defect": "an oxygen vacancy", "method": "Plane-wave PAW DFT in VASP 6.6.1, with the potentials In_d, Ga_d_GW, Zn, O and H, at 450 eV, in a periodic amorphous cell of about 72 metal atoms, made self-consistent at the one k-point (¼, ¼, ¼). Each run begins with a rough one in PBEsol, which in a charged cell gives a BRMIX warning, as it starts from neutral atoms. Every run is a single point at a structure that r²SCAN relaxed in our DFT code, in a cell that a learned potential had quenched. A defect's structure is a minimum from a search about one site. It needn't be the lowest there, nor its charge the stable one. The cell has one defect for about 100 O, and a uniform background cancels any charge. Its O are matched to the perfect film's by the least movement, which also names any vacant site, and a distance from the defect is from the nearest of that site and its H. r²SCAN and LAK are meta-GGAs, and HSE06 is a screened hybrid. A quadrupole coupling, as NMR sees it, is C_Q = eQV_zz/h, where V_zz is the largest principal value in size of the electric field gradient at the nucleus, with the atoms at rest and no spin. η is that tensor's asymmetry, from 0 to 1, and near 1 the sign of C_Q means little. Q is 2.85783 for ²H, −25.58 for ¹⁷O, 772 for ¹¹⁵In, 107 for ⁷¹Ga and 122 for ⁶⁷Zn, in mb (Pyykkö, Mol. Phys. 116, 1328, 2018), the last good to 8%. The cores are frozen, so their polarisation is left out. The atoms described are any H, any hydroxyl's O, the nearest metal to any H on metal and, where electrons are trapped, the nearby metal or pair of metals whose spheres gain most s electrons in r²SCAN. Beside an H, those must also match the metals that hold the electrons in our DFT code. If that leaves no O or no metal, the most changed one is added, which is that within 4 Å whose 1s level the defect moves most, up or down. In, Ga and Zn count as bonded to O within 2.65, 2.35 and 2.5 Å, and to H within 2.45, 2.2 and 2.25, and H to O within 1.3.", "film's_making": "The film is modelled by 8 cubic, periodic and stoichiometric cells of 168 atoms, with no surface and no hydrogen of their own. A learned potential cooled each from a melt, at 10 K/ps from 1,900 to 700 K, in a swollen box that it then released, which left it less dense, with wider voids. r²SCAN relaxed the cells to zero pressure, though a cube keeps a shear stress of about 1 GPa, and aged them: it put a vacancy (neutral, and +2) or a proton at each O, or a hydride beside each metal atom, relaxed, undid that and relaxed again, and kept any form that was over 0.04 eV lower with no O–O or metal–metal bond. A wider search can still find lower ones. A sputtered or ALD film isn't made so, and its structure may differ.", "known_errors": "Against PySCF's r²SCAN with all electrons in 11 small molecules, the gradients at In, Ga and Zn were on average 10 to 12% too small with the usual potentials, and 2 to 4% with semicore ones, which free the next s and p shells. With either they were about 4% too small at O, and 3% too large at H. In four cells of amorphous InGaZnO₄, semicore potentials raised In's by 10%, Ga's by 9% and Zn's by 4%. No value here is corrected for that. In five defects' cells with the usual potentials, a cutoff of 600 eV or four k-points moved an element's in r²SCAN by under 1% on average. No larger cell was tried, and no second code has repeated a film.", "lab_check": "Against seven measured couplings of Zn, Ga and O in crystalline oxides and hydroxides, r²SCAN's median miss was 20%, which misses our bar of 15%, LAK's 20% and HSE06's 18%. r²SCAN's were 20 to 26% too small at three Ga, 43% at the one Zn, and up to 17% too large at three O. With semicore potentials, which we tried afterwards, its median miss was 18%. We found none at In or H, or in a film.", "series": "Quadrupole couplings: oxygen vacancies in amorphous InGaZnO₄ of low density (5.24 g/cm³)", "cell": {"name": "cell 5, site 92", "atoms_with_no_defect": "In24 Ga24 Zn24 O96", "side_Å": 13.19, "film's_density_g/cm³": 5.24}, "charge": "0", "metals_about_the_vacant_site_in_the_perfect_film": "InGaZn2", "atoms_within_4_Å_of_the_defect_or_described_below,_by_their_numbers_in_this_cell,_xyz_in_Å": "the vacant site: 0.00 0.00 0.00; Ga 34: 0.95 -0.86 -0.74; In 3: 1.21 1.16 0.93; Zn 55: -1.27 -1.93 0.75; Zn 64: -0.56 1.47 -1.89; O 155: 0.16 -0.29 -2.51; O 148: 0.32 -2.52 -0.24; O 161: 0.47 2.77 -0.73; O 160: -2.54 -0.57 1.37; O 119: -2.30 1.71 -0.97; O 112: 2.71 -0.77 -1.36; O 159: -1.59 2.38 1.57; O 86: 1.64 -0.18 2.86; Zn 60: -3.16 1.40 0.94; O 115: 3.26 1.56 0.47; Zn 66: 0.11 -1.07 3.57; O 101: 1.04 2.47 2.60; O 117: -0.63 -2.69 2.54; In 15: -1.36 3.66 0.00; O 133: -0.98 0.70 3.80", "nuclei": [{"nucleus": "¹⁷O of atom 112", "is": "the most changed O within 4 Å", "neighbours_(and_how_many_O_each_metal_has)": "Ga at 1.86 Å (3 O), In at 2.12 Å (5 O), In at 2.19 Å (5 O)", "from_the_defect_Å": 3.13, "in_the_perfect_film": "Ga at 1.83 Å (4 O), In at 2.15 Å (5 O), In at 2.18 Å (5 O)", "moved_from_there_Å": 0.06, "in_the_perfect_film_in_r²SCAN": {"C_Q_MHz": 5.76, "η": 0.32}, "C_Q_MHz": {"r²SCAN": 5.51, "LAK": 5.08, "HSE06": 5.79}, "η": {"r²SCAN": 0.36, "LAK": 0.37, "HSE06": 0.38}}, {"nucleus": "¹¹⁵In of atom 3", "is": "a metal with a share of the trapped electrons", "neighbours": "O at 2.12, 2.14, 2.39 and 2.43 Å; nearest metal Ga at 2.64 Å", "from_the_defect_Å": 1.92, "in_the_perfect_film": "O at 2.08, 2.10, 2.10, 2.26 and 2.30 Å; nearest metal Ga at 2.92 Å", "moved_from_there_Å": 0.24, "s_electrons_gained_in_r²SCAN": 0.13, "in_the_perfect_film_in_r²SCAN": {"C_Q_MHz": -195, "η": 0.74}, "C_Q_MHz": {"r²SCAN": -364, "LAK": -373, "HSE06": -388}, "η": {"r²SCAN": 0.55, "LAK": 0.53, "HSE06": 0.53}}, {"nucleus": "⁷¹Ga of atom 34", "is": "a metal with a share of the trapped electrons", "neighbours": "O at 1.84, 1.86 and 2.02 Å; nearest metal In at 2.64 Å", "from_the_defect_Å": 1.48, "in_the_perfect_film": "O at 1.80, 1.83, 1.85 and 1.95 Å; nearest metal Zn at 2.81 Å", "moved_from_there_Å": 0.45, "s_electrons_gained_in_r²SCAN": 0.07, "in_the_perfect_film_in_r²SCAN": {"C_Q_MHz": 24.4, "η": 0.81}, "C_Q_MHz": {"r²SCAN": 24.0, "LAK": 24.8, "HSE06": 24.9}, "η": {"r²SCAN": 0.46, "LAK": 0.38, "HSE06": 0.45}}], "other_atoms_within_4_Å": {"columns": "the atom (and its neighbours), its distance from the defect in Å, C_Q in MHz in the perfect film in r²SCAN, the same here in r²SCAN, LAK and HSE06, and η here in r²SCAN", "rows": ["Zn 55 (4 O, was 5 O) 2.43 -17.0 -20.1 -20.3 -21.2 0.42", "Zn 64 (4 O, was 5 O) 2.46 13.3 -7.9 -8.1 -8.0 0.77", "O 155 (InGa2Zn) 2.53 -2.64 -3.54 -3.30 -3.67 0.67", "O 148 (InGaZn2) 2.55 3.41 3.86 3.53 4.01 0.54", "O 161 (In2GaZn) 2.90 -2.17 -2.15 -1.98 -2.22 0.56", "O 160 (InGaZn2) 2.94 -3.07 3.22 3.05 3.33 0.80", "O 119 (InGaZn2) 3.03 3.97 4.08 3.84 4.22 0.15", "O 159 (InGaZn) 3.26 -4.18 4.53 4.14 4.76 0.88", "O 86 (InGaZn) 3.31 4.46 4.19 3.97 4.27 0.41", "Zn 60 (5 O) 3.58 19.5 -22.1 -22.5 -22.8 0.90", "O 115 (In3) 3.64 6.33 5.98 5.41 6.27 0.50", "Zn 66 (4 O) 3.73 -23.0 -24.4 -24.6 -25.4 0.55", "O 101 (InGa2) 3.73 3.04 3.39 3.11 3.48 0.50", "O 117 (In2Zn2) 3.75 -1.91 -1.61 -1.57 -1.63 0.89", "In 15 (6 O) 3.91 -270 -260 -260 -272 0.78", "O 133 (Ga2Zn) 3.98 4.62 4.66 4.26 4.82 0.72"]}, "run_times": ["r²SCAN ground state, with core levels and field gradients, in VASP, 2 runs (167 to 168 atoms): 764 to 1,688 s each on 16 vCPUs (AMD EPYC, Intel Xeon).", "LAK ground state, with core levels and field gradients, in VASP (167 atoms): 665 s on 16 vCPUs (Intel Xeon).", "HSE06 ground state, with core levels and field gradients, in VASP (167 atoms): 2,164 s on 16 vCPUs (AMD EPYC)."]}